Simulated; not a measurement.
{"formula": "Zr2WMn3", "space_group": "R-3m", "property": "magnetic moments under pressure", "method": {"name": "r²SCAN, from cells of slightly less and more volume with the shape and atoms relaxed, at 0 K", "program": "dft", "known_error": "In our tests of r²SCAN on three strongly magnetic metals, the net moment's fall with pressure was within 12% of the measured one in two of them, but three times too small in YFe₂, and in 29 crystals whose d ln m/d ln V was 1 or more, another meta-GGA found no magnetic order in half, and typically differed by a factor of two in the rest."}, "notes": ["r²SCAN can give V, Cr or Mn moments that are too large, or that the real metal lacks, and may then make it far too soft. In one test, on ten metals in which a third or more of the atoms were of those elements and had at least 1 μB, three bulk moduli were 24 to 43% below the measured ones, and the rest within 18%.", "The values leave out spin–orbit coupling.", "The remaining notes are on the crystal's structure and ground state.", "r²SCAN can give a metal moments that are too large, or that the real one lacks, and can choose the wrong order."], "structure": {"cell": {"a": 5.245, "c": 12.122}, "sites": [["Zr", "6c", 0, 0, 0.3752], ["W", "3a", 0, 0, 0], ["Mn", "9d", 0.5, 0, 0.5]], "relaxed_in": "r²SCAN", "starting_structure": "a calculated one from the Alexandria database"}, "values": {"log_moment_slope_with_log_volume": 2.46, "hydrostatic_bulk_modulus_GPa": 136}, "ground_state": {"method": "r²SCAN", "program": "dft", "energy_above_hull_meV_per_atom": 84, "magnetic_order": "ferrimagnetic"}, "notes_on_the_results": {"notes": ["With 2% less and more volume (steps of 0.02 in ln V), and the shape and atoms relaxed, in the same magnetic order, the pressure changes by +2.97 and −2.46 GPa, which is a bulk modulus of 136 GPa. Each 1% of volume changes a by 0.37% and c by 0.27%.", "The integral of the spin density's size, which is 1.66 μB per atom, changes by −4.54% when squeezed and by +5.29% when stretched, so d ln m/d ln V is 2.46. The net moment changes by −0.100 and +0.152 μB per formula unit."]}, "run_times": {"this_property": ["r²SCAN relaxation in a fixed cell, 5 runs (6 atoms, 1,024 k-points, spin-polarised): from 9 s (1 step) to 16 s (3 steps) on 16 vCPUs (AMD EPYC), summing to 62 s."]}}